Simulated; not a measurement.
{"formula": "Na3Mg2NpS6", "space_group": "C2/m", "property": "magnetic ordering temperature, exchange couplings and magnons", "method": {"name": "r²SCAN fit to collinear orders' energies, with a classical Monte Carlo", "program": "The DFT code and UppASD 6.0.2", "known_error": "Our tests had too few crystals with such spins to give its error."}, "notes": ["These values belong to the calculated collinear order, which may well not be the real one, and another order would have others.", "The couplings are from the energies of collinear orders, with the relaxed crystal held. 10 runs were made, in cells of up to 24 atoms. The k-meshes have 45 to 48 points.", "The Curie–Weiss temperature is much rougher than an ordering temperature, and can have the wrong sign where couplings compete.", "With the same couplings, quantum spins S would have mean-field and Curie–Weiss temperatures (S + 1)/S times as large as these classical ones.", "The remaining notes are on the crystal's structure and ground state.", "A partly filled 5f shell has several states in r²SCAN, and a calculation can end in one that is up to 0.1 eV per atom above the lowest, with another gap and another ranking of the magnetic orders.", "The ground state's moments on neptunium are the spins alone, without the orbital moments that spin–orbit coupling brings. The real moments on neptunium, and their order, may be quite different, or they may vanish.", "r²SCAN puts the filled 5f levels of neptunium too high and the empty ones too low, so the real gap may be much wider than r²SCAN's.", "With spin–orbit coupling a gap in r²SCAN is usually too narrow, so it needn't be nearer the real one than the gap without.", "r²SCAN can choose the wrong magnetic order, or give one to a crystal that really has none."], "caution": "Some of these results are doubtful; see the notes after them.", "structure": {"cell": {"a": 6.574, "b": 11.393, "c": 6.968, "beta": 108.3}, "sites": [["Na", "2a", 0, 0, 0], ["Na", "4g", 0, 0.3321, 0], ["Mg", "4h", 0, 0.1667, 0.5], ["Np", "2d", 0, 0.5, 0.5], ["S", "4i", 0.2422, 0, 0.7201], ["S", "8j", 0.2393, 0.3342, 0.7208]], "relaxed_in": "r²SCAN", "starting_structure": "a calculated one from the Alexandria database"}, "values": {"neel_temperature_K": null}, "ground_state": {"method": "r²SCAN", "program": "dft", "energy_above_hull_meV_per_atom": 19, "magnetic_order": "antiferromagnetic"}, "notes_on_the_results": {"notes": ["Because of the f moments of Np, none of the figures below is given as a value.", "They are fitted to E = −Σ J e·e over pairs of unit vectors, so a positive J favours parallel spins. There are 5 couplings, out to 8.8 Å, which take in those of longer bonds. They have as many terms as there are energies, so nothing tests the fit. The spins are Np 2.0 μB, by the orders' net moments. Spin–orbit coupling is left out, and the functional describes the f moments of Np badly, so what follows may be far from the truth.", "The chief couplings in meV, each with the first atom's number of such neighbours and how their spins lie: Np–Np −0.88 (4 at 6.58 Å, opposed), −0.83 (2 at 6.58 Å, parallel), +0.03 (2 at 6.97 Å, opposed), +0.02 (2 at 7.94 Å, opposed), +0.01 (4 at 8.80 Å, parallel).", "All of one atom's couplings add up to: Np +1.83 meV. In such a sum each counts as positive where it favours this order. In the model, parallel spins lie 3.4 meV per spin above this order, with the structure held.", "Cooled in UppASD, the model ends in a spiral or canted state, 0.39 meV per spin below this order. That gain is 30.1% of the cooled state's energy. In that state the Np–Np pairs at 6.58 Å that are parallel in this order have a mean cosine of −0.50, and the Np–Np pairs at 6.58 Å that are opposed in this order have a mean cosine of −0.50.", "In a classical Monte Carlo (UppASD) the cooled state orders at 3.4 K, against 10 K in mean field. That state isn't the collinear order that was calculated. In one direction its order has next to no stiffness, since its layers or chains are hardly coupled or since couplings cancel, and a lone layer or chain of such spins never quite orders. So the Monte Carlo's figure is only an estimate: the temperature at which the order spreads across the finite sample that was simulated, or across one of its layers. Whether and where the real crystal orders would depend on its anisotropy and on quantum fluctuations, which are left out. The Curie–Weiss temperature is −20 K for these classical spins."]}, "run_times": {"this_property": ["r²SCAN single point, 10 runs (24 atoms, spin-polarised): from 22 s to 62 s (both of those: 48 k-points) on 16 vCPUs, summing to 8.1 min.", "UppASD, classical Heisenberg Monte Carlo temperature scan with the model's ground state (2 spins and 14 couplings per cell, supercells of some thousands of spins): 83 s on 16 vCPUs (AMD EPYC).", "Together these used 2.5 vCPU-hours."]}}